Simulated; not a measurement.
{"formula": "CaPaCl6", "space_group": "C2/m", "property": "effective masses", "method": {"name": "r²SCAN+rVV10 without spin–orbit coupling or phonons, as the bare bands' conductivity masses, averaged over each edge's carriers at 300 K", "program": "The DFT code and BoltzTraP2 26.3.1"}, "notes": ["A carrier's mass is the harmonic mean over directions.", "The distance to the next band is the least at one k-point, among the states within 0.1 eV of the edge.", "A density-of-states mass is that of one band with both spins which would hold as many carriers.", "The moments are held in their order, which a real crystal may have lost at 300 K. Another order, even of nearly the same energy, can halve or double a heavy mass.", "Values are capped at 50 mₑ. A heavier mass is only rough, and the interpolation's noise can make it far too light.", "In reality an actinide's 5f bands are much changed by spin–orbit coupling and by correlation, which are left out, so the figures for any edge that is made of them are only a rough guide.", "Coordinates of k are in the reciprocal axes of the conventional cell.", "The remaining notes are on the crystal's structure and ground state.", "Few compounds of Pa have been made, so a missing competing phase is likelier than usual.", "A partly filled 5f shell has several states in r²SCAN, and a calculation can end in one that is up to 0.1 eV per atom above the lowest, with another gap and another ranking of the magnetic orders.", "r²SCAN puts the filled 5f levels of protactinium too high and the empty ones too low, so the real gap may be much wider than r²SCAN's, as it was by 1.5 to 2 eV in our tests of three dioxides.", "With spin–orbit coupling a gap in r²SCAN+rVV10 is usually too narrow, so it needn't be nearer the real one than the gap without.", "r²SCAN+rVV10 can choose the wrong magnetic order, or give one to a crystal that really has none."], "caution": "Some of these results are doubtful; see the notes after them.", "structure": {"cell": {"a": 6.723, "b": 10.93, "c": 6.712, "beta": 105.83}, "sites": [["Ca", "2a", 0, 0, 0], ["Pa", "2d", 0, 0.5, 0.5], ["Cl", "4i", 0.2475, 0, 0.7399], ["Cl", "8j", 0.2395, 0.3368, 0.7474]], "relaxed_in": "r²SCAN+rVV10", "starting_structure": "a calculated one from the Open Quantum Materials Database"}, "values": {"electron_mass_mₑ": 6.5, "electron_masses_by_direction_mₑ": {"along [101]": 2.3, "at 2° from [10−1]": "over 50", "along b": "over 50"}, "electron_mass_within_layers_mₑ": 4.5, "electron_density_of_states_mass_mₑ": 6.4, "effective_density_of_conduction_states_at_300_K_per_cm3": 4e+20, "conduction_bottom_at": "zone-boundary point k = (0, 1, 0.5)", "distance_to_the_next_conduction_band_of_its_spin_eV": 0.03, "distance_to_the_conduction_bottom_of_the_other_spin_eV": 0.45, "hole_mass_mₑ": "over 50", "hole_masses_by_direction_mₑ": {"along b": "over 50", "at 4° from a": "over 50", "at 4° from the normal to the ab plane": "over 50"}, "hole_mass_within_layers_mₑ": "over 50", "hole_density_of_states_mass_mₑ": 21, "effective_density_of_valence_states_at_300_K_per_cm3": 2.5e+21, "valence_top_at": "Γ", "distance_to_the_next_valence_band_of_its_spin_eV": 2.9, "distance_to_the_valence_top_of_the_other_spin_eV": 2.93}, "ground_state": {"method": "r²SCAN+rVV10", "program": "dft", "energy_above_hull_meV_per_atom": 39, "magnetic_order": "ferromagnetic", "kind_of_order_is_decided_in_this_method": false}, "notes_on_the_results": {"notes": ["Electrons, whose edge lies at the zone-boundary point k = (0, 1, 0.5): 2.32 mₑ along [101], 53 at 2° from [10−1] and 72 along b, with a harmonic mean of 6.47. Within the layers the mass runs from 2.32 mₑ along [101] to 53 at 2° from [10−1], with a harmonic mean of 4.45, or 4.44 with the heavier counted as 50. Their density-of-states mass, that of one band with both spins which would hold as many carriers as all their valleys do, is 6.38 mₑ. At the edge's own wavevector, the next band of its spin lies 0.17 eV higher. Among the states within 0.1 eV of the edge, that vertical distance falls to about 0.03 eV. The other spin's edge lies about 0.45 eV higher.", "Holes, whose edge lies at Γ: 230 mₑ along b, 410 at 4° from a and 1700 at 4° from the normal to the ab plane, with a harmonic mean of 410. Within the layers the mass runs from 410 mₑ at 4° from a to 1700 at 4° from the normal to the ab plane, with a harmonic mean of 660. Their density-of-states mass, that of one band with both spins which would hold as many carriers as all their valleys do, is 21.3 mₑ. At the edge's own wavevector, the next band of its spin lies 3.01 eV lower. Among the states within 0.1 eV of the edge, that vertical distance falls to about 2.90 eV. The other spin's edge lies about 2.93 eV lower.", "The gap of these bands, 1.18 eV, is well under HSE06's, 3.27, so their edges may be other states than the real ones, or have other shapes.", "The remaining notes are on the crystal's structure and ground state.", "Another structure of this formula, one from Alexandria in space group R-3, lies 16 meV per atom below the crystal.", "The ground state's moments on protactinium are the spins alone, without the orbital moments that spin–orbit coupling brings. The real moments on protactinium, and their order, may be quite different, or they may vanish.", "The magnetic order is undecided, since the lowest states are too close to rank with confidence.", "The gap depends on the order: in r²SCAN+rVV10 and on the same k-points, another state, with opposed spins and no net moment, has a gap that is 0.07 eV wider."], "on_the_method": {"known_error": "We have no test on magnets or on bands as narrow as its electrons' and holes', whose masses depend strongly on the functional, and whose real carriers often hop as small polarons."}}, "run_times": {"this_property": ["r²SCAN+rVV10 single point with band energies, 5 runs (8 atoms, 192 k-points, spin-polarised): from 12 s (bands at 67 k-points) to 74 s (bands at 320 k-points) on 16 vCPUs, summing to 2.3 min.", "BoltzTraP2, band interpolation and Boltzmann transport (8 atoms, 8 bands, 362 irreducible k-points): 5 s on 4 vCPUs (AMD EPYC).", "Together these used 37 vCPU-minutes."]}}